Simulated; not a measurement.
{"formula": "Tl2CrTi2S6", "space_group": "P-1", "property": "electric field gradients and quadrupole couplings", "method": {"name": "r²SCAN", "program": "dft", "known_error": "In our tests on 74 crystals, none a known magnet or with a U, 83 quadrupole couplings lay typically 10% from the measured ones, but small ones can be far off, and in four salts with nearly degenerate d orbitals Fe's Mössbauer splittings were mostly 1.6 to 3 times too large."}, "notes": ["The gradients are for atoms at rest. Vzz is the tensor's principal value of largest size. A coupling is the size of eQVzz/h, for the isotope's tabulated quadrupole moment Q (Stone, IAEA, INDC(NDS)-0833, 2021). A site's number counts its element's sites in the structure's order.", "Spin–orbit coupling is left out, which can move the gradients at and beside Tl. In our tests it moved some heavy elements' by next to nothing, and Bi's in Bi₂Se₃ by over half.", "We haven't compared a gradient at Tl with measurement, so the known error doesn't cover it.", "The gradients are those of the magnetic state, whose order, uneven filling of the orbitals or slight distortion can give a site a gradient or an asymmetry that the structure's symmetry forbids. Where it makes a site's atoms differ, the largest is given. An NQR line leaves out the hyperfine field of that order, which would split it.", "The remaining notes are on the crystal's structure and ground state.", "r²SCAN can choose the wrong magnetic order, or give one to a crystal that really has none."], "caution": "Some of these results are doubtful; see the notes after them.", "values": {"sites": {"Tl": {"Vzz_1e21_V_per_m2": -11.9, "asymmetry": 0.31}, "Cr": {"Vzz_1e21_V_per_m2": 1.78, "asymmetry": 0.22, "isotope": "53Cr", "quadrupole_coupling_size_MHz": 6.45, "highest_NQR_line_MHz": 3.25}, "Ti": {"Vzz_1e21_V_per_m2": 1.74, "asymmetry": 0.88, "Vzz_axis": "towards a neighbouring S", "isotope": "49Ti", "quadrupole_coupling_size_MHz": 10.4, "highest_NQR_line_MHz": 2.04}, "S1": {"Vzz_1e21_V_per_m2": -1.35, "asymmetry": 0.53, "isotope": "33S", "quadrupole_coupling_size_MHz": 2.26, "highest_NQR_line_MHz": 1.18}, "S2": {"Vzz_1e21_V_per_m2": 3.81, "asymmetry": 0.39, "isotope": "33S", "quadrupole_coupling_size_MHz": 6.39, "highest_NQR_line_MHz": 3.27}, "S3": {"Vzz_1e21_V_per_m2": -2.71, "asymmetry": 0.91, "isotope": "33S", "quadrupole_coupling_size_MHz": 4.54, "highest_NQR_line_MHz": 2.57}}}, "structure": {"cell": {"a": 6.058, "b": 6.107, "c": 7.883, "alpha": 74.1, "beta": 82.84, "gamma": 60.44}, "sites": [["Tl", "2i", 0.3319, 0.8276, 0.4954], ["Cr", "1a", 0, 0, 0], ["Ti", "2i", 0.3478, 0.308, 0.0002], ["S", "2i", 0.0019, 0.2678, 0.1764], ["S", "2i", 0.3198, 0.0705, 0.8104], ["S", "2i", 0.3314, 0.6058, 0.1759]], "relaxed_in": "r²SCAN", "starting_structure": "a calculated one from the Alexandria database"}, "ground_state": {"method": "r²SCAN", "program": "dft", "energy_above_hull_meV_per_atom": 17, "magnetic_order": "antiferromagnetic", "kind_of_order_is_decided_in_this_method": false}, "notes_on_the_results": {"notes": ["Where the asymmetry is near 1, Vzz's sign and axis say little.", "The remaining notes are on the crystal's structure and ground state.", "The crystal's relaxation began in space group C2/m with 11 atoms in the primitive cell, and didn't keep that symmetry.", "The magnetic order is undecided, since the orders that were compared may have ended in different structures or states.", "Against the structure on which the magnetic orders were first compared, the lowest one's relaxation strains the crystal by up to 1.5% and shifts atoms by up to 0.12 Å.", "Calculated moments can open a gap as narrow as this crystal's in one that is really a metal, as r²SCAN's do in TaSe₂, though a real gap may also be wider."]}, "run_times": {"this_property": ["r²SCAN single point with electric field gradients (22 atoms, 256 k-points, spin-polarised): 98 s on 16 vCPUs (AMD EPYC)."]}}